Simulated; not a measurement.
{"formula": "Y2MgCu3Ge4", "space_group": "P-4m2", "property": "Bader charges", "method": {"name": "r²SCAN, with Bader's analysis of the density", "program": "our DFT code", "known_error": "In our tests on over 100 crystals, our DFT code's and VASP's mean charges of an element differed by 0.01 e in the median, and by about 0.3 e at most, in perchlorates, where our DFT code's match a calculation with all the electrons."}, "notes": ["Sites are numbered by element in the order of the structure's list, and are given only where an element's atoms differ by 0.05 e or more.", "A Bader charge is not an oxidation state: in a salt it's usually smaller, and in an alloy it also counts how the atoms share the space.", "Our own script averages the atoms' charges, and gives any maximum of the density on a bond between two like atoms of a non-metal or metalloid to those atoms.", "Electrons between the atoms, as in an electride, count as an atom's unless the density has a maximum there."], "values": {"mean_charges_e": {"Y": 1.73, "Mg": 1.58, "Cu": -0.4, "Ge": -0.96}, "charges_of_unlike_sites_e": {"Ge1": -0.38, "Ge2": -0.38, "Ge3": -1.53}, "mean_basin_volumes_Å3": {"Y": 16.1, "Mg": 5.8, "Cu": 15.9, "Ge": 22.8}}, "structure": {"cell": {"a": 4.068, "c": 10.688}, "sites": [["Y", "2g", 0, 0.5, 0.2595], ["Mg", "1a", 0, 0, 0], ["Cu", "1b", 0.5, 0.5, 0], ["Cu", "2g", 0, 0.5, 0.6307], ["Ge", "1c", 0.5, 0.5, 0.5], ["Ge", "1d", 0, 0, 0.5], ["Ge", "2g", 0, 0.5, 0.85]], "relaxed_in": "r²SCAN", "starting_structure": "a calculated one from the Alexandria database"}, "ground_state": {"method": "r²SCAN", "program": "our DFT code", "energy_above_hull_meV_per_atom": 65, "magnetic_order": "none"}, "run_times": {"this_property": ["Our DFT code, r²SCAN single point with Bader charges (10 atoms, 486 k-points): 46 s on 4 vCPUs (AMD EPYC)."]}}